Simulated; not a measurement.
{"material": "amorphous Hf₀.₉Nb₀.₁O₂.₀₅ on GaN", "family": "amorphous insulators on GaN and silicon carbide", "design": {"channel": "GaN", "host": "Hf", "guest": "Nb", "share": 0.1, "nitrogen": 0}, "what": "one periodic stack of amorphous Hf₀.₉Nb₀.₁O₂.₀₅ and GaN(0001), with two interfaces", "formula": "Ga120Hf32Nb4H18N120O83", "method": "Quenched from the melt with the learned potential PET-MAD, and partly relaxed in r²SCAN with the channel's inner planes held. The barriers use this stack's line-up, HSE06 edges for the channel, and dielectric-dependent PBE0 edges for the vibrating glass. The channel is two mirrored halves, whose backs are capped with hydrogen and face each other across a gap.", "check_against_measurements": {"summary": "Barriers for holes were compared with 18 photoemission values from three groups, mostly of simple oxides on GaN. A change of insulator within one group's values was 0.63 eV off, against 1.03 eV for predicting no change, but among the metal oxides alone it was hardly better than predicting no change. Barriers for electrons failed the same check (1.6 eV off, no better than no change), and oxynitrides, the interface's own dipole and the other properties are unchecked.", "properties": {"barrier for holes": {"bar": "missed, with an error in a change of 0.63 eV, where 0.5 was allowed and predicting no change gives 1.03", "least_change_taken_as_resolved": "0.65 eV"}}, "failed": {"barrier for electrons": "an error in a change of 1.63 eV, against a bar of 0.50 and 1.60 for predicting no change"}}, "known_limit": "Against 12 measured cases on GaN and SiC, ten of this method's conduction edges were within about 0.8 eV, as often high as low. MgO's was about 3 eV too low, and that of an oxide of Al and Ti 1.5 eV too high. So a change in the barrier for electrons between insulators was no better than predicting none.", "caveats": ["By our own rule, a cell is partly crystallised if its cations' strongest Bragg peak is over half a perfect crystal's. Glassy ones have 0.15 to 0.4 of it, and some lie between.", "The hybrid's gaps of these glasses can miss those of real films by about 2 eV either way. Silica's is 9.9 eV against a measured 8.9 (Afanas'ev and Stesmans, 2000), and MgO's barriers on GaN are 2.3 eV for holes and 0.1 for electrons, against a measured 1.2 and 2.8 (Supardan and colleagues, 2019)."], "against_photoemission": "This very pair wasn't compared. In the check's HfO₂ on GaN, the barrier for holes is 0.31 eV above the median of 2 series of measurements (whose values span 1.3 eV). This design may miss by another amount.", "quench_ps": 13.8, "partly_crystallised": false, "strongest_bragg_peak_of_the_cations": 0.358, "barriers_ev": {"electrons": 1.902, "holes": 0.828}, "r2scan_gap_at_one_k_point_ev": 2.326, "largest_force_left_ev_angstrom": 0.039, "structure_from_learned_potential": {"lattice_angstrom": [[9.567, 5.524, 0.0], [-9.567, 5.524, 0.0], [0.0, 0.0, 45.895]], "sites_fractional": [["Ga", 0.0043, 0.506, 0.6093], ["Ga", 0.1679, 0.8413, 0.6114], ["Ga", 0.0014, 0.0041, 0.6117], ["Ga", 0.1689, 0.3399, 0.6125], ["Ga", 0.3391, 0.671, 0.6121], ["Ga", 0.3394, 0.1721, 0.6121], ["Ga", 0.4997, 0.5022, 0.6106], ["Ga", 0.6701, 0.8403, 0.6124], ["Ga", 0.4998, 0.0024, 0.6117], ["Ga", 0.6727, 0.3424, 0.6097], ["Ga", 0.8356, 0.6776, 0.6078], ["Ga", 0.838, 0.1727, 0.6118], ["N", 0.173, 0.6744, 0.5984], ["N", 0.3367, 0.006, 0.597], ["N", 0.1711, 0.1728, 0.5994], ["N", 0.3338, 0.5032, 0.5971], ["N", 0.5032, 0.838, 0.5977], ["N", 0.5032, 0.3376, 0.5968], ["N", 0.6635, 0.6716, 0.5973], ["N", 0.8349, 0.0049, 0.5973], ["N", 0.6688, 0.1708, 0.5987], ["N", 0.8387, 0.5084, 0.5959], ["N", 0.0047, 0.8426, 0.5959], ["N", 0.0031, 0.338, 0.597], ["Ga", 0.1683, 0.6683, 0.5551], ["Ga", 0.334, 0.001, 0.5549], ["Ga", 0.1675, 0.1676, 0.5557], ["Ga", 0.333, 0.5003, 0.5549], ["Ga", 0.5006, 0.8338, 0.5551], ["Ga", 0.4999, 0.3335, 0.5546], ["Ga", 0.6654, 0.6674, 0.5546], ["Ga", 0.8333, 0.0003, 0.555], ["Ga", 0.6669, 0.1666, 0.5553], ["Ga", 0.834, 0.5008, 0.5539], ["Ga", 0.0015, 0.8353, 0.5541], ["Ga", 0.0005, 0.3334, 0.5547], ["N", 0.0, 0.5, 0.5408], ["N", 0.1667, 0.8333, 0.5408], ["N", 0.0, 0.0, 0.5408], ["N", 0.1667, 0.3333, 0.5408], ["N", 0.3333, 0.6667, 0.5408], ["N", 0.3333, 0.1667, 0.5408], ["N", 0.5, 0.5, 0.5408], ["N", 0.6667, 0.8333, 0.5408], ["N", 0.5, 0.0, 0.5408], ["N", 0.6667, 0.3333, 0.5408], ["N", 0.8333, 0.6667, 0.5408], ["N", 0.8333, 0.1667, 0.5408], ["Ga", 0.0, 0.5, 0.4982], ["Ga", 0.1667, 0.8333, 0.4982], ["Ga", 0.0, 0.0, 0.4982], ["Ga", 0.1667, 0.3333, 0.4982], ["Ga", 0.3333, 0.6667, 0.4982], ["Ga", 0.3333, 0.1667, 0.4982], ["Ga", 0.5, 0.5, 0.4982], ["Ga", 0.6667, 0.8333, 0.4982], ["Ga", 0.5, 0.0, 0.4982], ["Ga", 0.6667, 0.3333, 0.4982], ["Ga", 0.8333, 0.6667, 0.4982], ["Ga", 0.8333, 0.1667, 0.4982], ["N", 0.1667, 0.6667, 0.4842], ["N", 0.3333, 1.0, 0.4842], ["N", 0.1667, 0.1667, 0.4842], ["N", 0.3333, 0.5, 0.4842], ["N", 0.5, 0.8333, 0.4842], ["N", 0.5, 0.3333, 0.4842], ["N", 0.6667, 0.6667, 0.4842], ["N", 0.8333, 1.0, 0.4842], ["N", 0.6667, 0.1667, 0.4842], ["N", 0.8333, 0.5, 0.4842], ["N", 0.0, 0.8333, 0.4842], ["N", 1.0, 0.3333, 0.4842], ["Ga", 0.1667, 0.6667, 0.4416], ["Ga", 0.3333, 1.0, 0.4416], ["Ga", 0.1667, 0.1667, 0.4416], ["Ga", 0.3333, 0.5, 0.4416], ["Ga", 0.5, 0.8333, 0.4416], ["Ga", 0.5, 0.3333, 0.4416], ["Ga", 0.6667, 0.6667, 0.4416], ["Ga", 0.8333, 1.0, 0.4416], ["Ga", 0.6667, 0.1667, 0.4416], ["Ga", 0.8333, 0.5, 0.4416], ["Ga", 0.0, 0.8333, 0.4416], ["Ga", 1.0, 0.3333, 0.4416], ["N", 0.0, 0.5, 0.4276], ["N", 0.1667, 0.8333, 0.4276], ["N", 0.0, 0.0, 0.4276], ["N", 0.1667, 0.3333, 0.4276], ["N", 0.3333, 0.6667, 0.4276], ["N", 0.3333, 0.1667, 0.4276], ["N", 0.5, 0.5, 0.4276], ["N", 0.6667, 0.8333, 0.4276], ["N", 0.5, 0.0, 0.4276], ["N", 0.6667, 0.3333, 0.4276], ["N", 0.8333, 0.6667, 0.4276], ["N", 0.8333, 0.1667, 0.4276], ["Ga", 0.0, 0.5, 0.385], ["Ga", 0.1667, 0.8333, 0.385], ["Ga", 0.0, 0.0, 0.385], ["Ga", 0.1667, 0.3333, 0.385], ["Ga", 0.3333, 0.6667, 0.385], ["Ga", 0.3333, 0.1667, 0.385], ["Ga", 0.5, 0.5, 0.385], ["Ga", 0.6667, 0.8333, 0.385], ["Ga", 0.5, 0.0, 0.385], ["Ga", 0.6667, 0.3333, 0.385], ["Ga", 0.8333, 0.6667, 0.385], ["Ga", 0.8333, 0.1667, 0.385], ["N", 0.1667, 0.6667, 0.371], ["N", 0.3333, 1.0, 0.371], ["N", 0.1667, 0.1667, 0.371], ["N", 0.3333, 0.5, 0.371], ["N", 0.5, 0.8333, 0.371], ["N", 0.5, 0.3333, 0.371], ["N", 0.6667, 0.6667, 0.371], ["N", 0.8333, 1.0, 0.371], ["N", 0.6667, 0.1667, 0.371], ["N", 0.8333, 0.5, 0.371], ["N", 0.0, 0.8333, 0.371], ["N", 1.0, 0.3333, 0.371], ["H", 0.3333, 1.0, 0.3488], ["H", 0.1667, 0.1667, 0.3488], ["H", 0.3333, 0.5, 0.3488], ["H", 0.5, 0.8333, 0.3488], ["H", 0.6667, 0.6667, 0.3488], ["H", 0.6667, 0.1667, 0.3488], ["H", 0.8333, 0.5, 0.3488], ["H", 0.0, 0.8333, 0.3488], ["H", 1.0, 0.3333, 0.3488], ["Ga", 0.9975, 0.4949, 0.0024], ["Ga", 0.1614, 0.8249, 0.0001], ["Ga", 0.9927, 0.9942, 0.0019], ["Ga", 0.1636, 0.3284, 0.0006], ["Ga", 0.3315, 0.6642, 0.9987], ["Ga", 0.325, 0.1579, 0.0008], ["Ga", 0.4967, 0.4932, 0.9962], ["Ga", 0.6624, 0.8284, 0.0019], ["Ga", 0.495, 0.9944, 0.0024], ["Ga", 0.6667, 0.3286, 0.0001], ["Ga", 0.8328, 0.6611, 0.998], ["Ga", 0.8285, 0.1617, 0.0025], ["N", 0.1663, 0.6611, 0.0145], ["N", 0.3267, 0.9932, 0.0145], ["N", 0.1609, 0.1619, 0.0148], ["N", 0.3337, 0.4972, 0.012], ["N", 0.4958, 0.8279, 0.0147], ["N", 0.4954, 0.3286, 0.0119], ["N", 0.6631, 0.6585, 0.012], ["N", 0.8275, 0.9946, 0.0153], ["N", 0.6621, 0.1607, 0.0152], ["N", 0.8305, 0.4959, 0.0145], ["N", 0.9966, 0.8287, 0.0137], ["N", 0.9971, 0.3279, 0.015], ["Ga", 0.1675, 0.6663, 0.0568], ["Ga", 0.3321, 0.999, 0.0569], ["Ga", 0.166, 0.1663, 0.057], ["Ga", 0.3343, 0.5003, 0.0557], ["Ga", 0.4992, 0.8324, 0.057], ["Ga", 0.4995, 0.3335, 0.0557], ["Ga", 0.6663, 0.6645, 0.0557], ["Ga", 0.8328, 0.9994, 0.0574], ["Ga", 0.6662, 0.1663, 0.0573], ["Ga", 0.8329, 0.4998, 0.0567], ["Ga", 0.9996, 0.8322, 0.0564], ["Ga", 0.0001, 0.3329, 0.0572], ["N", 0.0, 0.5, 0.0705], ["N", 0.1667, 0.8333, 0.0705], ["N", 0.0, 0.0, 0.0705], ["N", 0.1667, 0.3333, 0.0705], ["N", 0.3333, 0.6667, 0.0705], ["N", 0.3333, 0.1667, 0.0705], ["N", 0.5, 0.5, 0.0705], ["N", 0.6667, 0.8333, 0.0705], ["N", 0.5, 0.0, 0.0705], ["N", 0.6667, 0.3333, 0.0705], ["N", 0.8333, 0.6667, 0.0705], ["N", 0.8333, 0.1667, 0.0705], ["Ga", 0.0, 0.5, 0.1132], ["Ga", 0.1667, 0.8333, 0.1132], ["Ga", 0.0, 0.0, 0.1132], ["Ga", 0.1667, 0.3333, 0.1132], ["Ga", 0.3333, 0.6667, 0.1132], ["Ga", 0.3333, 0.1667, 0.1132], ["Ga", 0.5, 0.5, 0.1132], ["Ga", 0.6667, 0.8333, 0.1132], ["Ga", 0.5, 0.0, 0.1132], ["Ga", 0.6667, 0.3333, 0.1132], ["Ga", 0.8333, 0.6667, 0.1132], ["Ga", 0.8333, 0.1667, 0.1132], ["N", 0.1667, 0.6667, 0.1271], ["N", 0.3333, 1.0, 0.1271], ["N", 0.1667, 0.1667, 0.1271], ["N", 0.3333, 0.5, 0.1271], ["N", 0.5, 0.8333, 0.1271], ["N", 0.5, 0.3333, 0.1271], ["N", 0.6667, 0.6667, 0.1271], ["N", 0.8333, 1.0, 0.1271], ["N", 0.6667, 0.1667, 0.1271], ["N", 0.8333, 0.5, 0.1271], ["N", 0.0, 0.8333, 0.1271], ["N", 1.0, 0.3333, 0.1271], ["Ga", 0.1667, 0.6667, 0.1698], ["Ga", 0.3333, 1.0, 0.1698], ["Ga", 0.1667, 0.1667, 0.1698], ["Ga", 0.3333, 0.5, 0.1698], ["Ga", 0.5, 0.8333, 0.1698], ["Ga", 0.5, 0.3333, 0.1698], ["Ga", 0.6667, 0.6667, 0.1698], ["Ga", 0.8333, 1.0, 0.1698], ["Ga", 0.6667, 0.1667, 0.1698], ["Ga", 0.8333, 0.5, 0.1698], ["Ga", 0.0, 0.8333, 0.1698], ["Ga", 1.0, 0.3333, 0.1698], ["N", 0.0, 0.5, 0.1837], ["N", 0.1667, 0.8333, 0.1837], ["N", 0.0, 0.0, 0.1837], ["N", 0.1667, 0.3333, 0.1837], ["N", 0.3333, 0.6667, 0.1837], ["N", 0.3333, 0.1667, 0.1837], ["N", 0.5, 0.5, 0.1837], ["N", 0.6667, 0.8333, 0.1837], ["N", 0.5, 0.0, 0.1837], ["N", 0.6667, 0.3333, 0.1837], ["N", 0.8333, 0.6667, 0.1837], ["N", 0.8333, 0.1667, 0.1837], ["Ga", 0.0, 0.5, 0.2264], ["Ga", 0.1667, 0.8333, 0.2264], ["Ga", 0.0, 0.0, 0.2264], ["Ga", 0.1667, 0.3333, 0.2264], ["Ga", 0.3333, 0.6667, 0.2264], ["Ga", 0.3333, 0.1667, 0.2264], ["Ga", 0.5, 0.5, 0.2264], ["Ga", 0.6667, 0.8333, 0.2264], ["Ga", 0.5, 0.0, 0.2264], ["Ga", 0.6667, 0.3333, 0.2264], ["Ga", 0.8333, 0.6667, 0.2264], ["Ga", 0.8333, 0.1667, 0.2264], ["N", 0.1667, 0.6667, 0.2403], ["N", 0.3333, 1.0, 0.2403], ["N", 0.1667, 0.1667, 0.2403], ["N", 0.3333, 0.5, 0.2403], ["N", 0.5, 0.8333, 0.2403], ["N", 0.5, 0.3333, 0.2403], ["N", 0.6667, 0.6667, 0.2403], ["N", 0.8333, 1.0, 0.2403], ["N", 0.6667, 0.1667, 0.2403], ["N", 0.8333, 0.5, 0.2403], ["N", 0.0, 0.8333, 0.2403], ["N", 1.0, 0.3333, 0.2403], ["H", 0.3333, 1.0, 0.2625], ["H", 0.1667, 0.1667, 0.2625], ["H", 0.3333, 0.5, 0.2625], ["H", 0.5, 0.8333, 0.2625], ["H", 0.6667, 0.6667, 0.2625], ["H", 0.6667, 0.1667, 0.2625], ["H", 0.8333, 0.5, 0.2625], ["H", 0.0, 0.8333, 0.2625], ["H", 1.0, 0.3333, 0.2625], ["O", 0.1017, 0.9481, 0.9146], ["Hf", 0.9942, 0.3132, 0.9392], ["O", 0.6705, 0.7688, 0.7583], ["O", 0.9358, 0.9727, 0.7691], ["O", 0.3756, 0.6678, 0.652], ["O", 0.5792, 0.4932, 0.8173], ["O", 0.0459, 0.782, 0.7614], ["O", 0.6914, 0.0674, 0.9137], ["O", 0.9479, 0.3399, 0.8416], ["O", 0.443, 0.3368, 0.8701], ["O", 0.9596, 0.1908, 0.7011], ["O", 0.4087, 0.0217, 0.9094], ["Hf", 0.4603, 0.04, 0.7945], ["Hf", 0.9841, 0.622, 0.9353], ["O", 0.9738, 0.4287, 0.9071], ["O", 0.4314, 0.7783, 0.9069], ["O", 0.3579, 0.6886, 0.9581], ["O", 0.6723, 0.3053, 0.9614], ["Hf", 0.5015, 0.8369, 0.6801], ["Hf", 0.0848, 0.6814, 0.8025], ["O", 0.4167, 0.1501, 0.8264], ["Hf", 0.3218, 0.9908, 0.6756], ["O", 0.2688, 0.4196, 0.8315], ["Hf", 0.6776, 0.1676, 0.726], ["O", 0.6594, 0.8328, 0.9614], ["O", 0.7898, 0.1032, 0.7495], ["Hf", 0.8612, 0.7667, 0.7802], ["Hf", 0.7299, 0.9507, 0.7794], ["Hf", 0.8627, 0.5671, 0.6684], ["O", 0.3753, 0.178, 0.6526], ["O", 0.8393, 0.3595, 0.7017], ["O", 0.5013, 0.3676, 0.7594], ["Hf", 0.5798, 0.8764, 0.8744], ["O", 0.5041, 0.0785, 0.7521], ["O", 0.3813, 0.5436, 0.7595], ["O", 0.1765, 0.4707, 0.7067], ["O", 0.5919, 0.9708, 0.8037], ["O", 0.8927, 0.6139, 0.8951], ["O", 0.7137, 0.3045, 0.8633], ["Hf", 0.5312, 0.3521, 0.6761], ["O", 0.6835, 0.8226, 0.9068], ["O", 0.7652, 0.8291, 0.8108], ["O", 0.9863, 0.1435, 0.9169], ["O", 0.2333, 0.9699, 0.7178], ["Hf", 0.0024, 0.3593, 0.6777], ["O", 0.0141, 0.8552, 0.816], ["O", 0.4714, 0.9732, 0.6519], ["O", 0.4984, 0.1887, 0.7032], ["O", 0.7733, 0.0185, 0.8592], ["O", 0.5176, 0.7131, 0.8502], ["Hf", 0.6609, 0.4154, 0.7897], ["Hf", 0.081, 0.3202, 0.8131], ["O", 0.8302, 0.1604, 0.9614], ["Hf", 0.1907, 0.5108, 0.7537], ["O", 0.0826, 0.3033, 0.7679], ["O", 0.843, 0.7005, 0.647], ["Hf", 0.4478, 0.1427, 0.87], ["Hf", 0.905, 0.9724, 0.8372], ["O", 0.9761, 0.0115, 0.6513], ["O", 0.1959, 0.185, 0.7302], ["O", 0.8656, 0.5789, 0.7986], ["Nb", 0.8478, 0.0131, 0.6766], ["Hf", 0.3209, 0.8392, 0.9326], ["O", 0.7385, 0.5871, 0.7552], ["Hf", 0.8481, 0.5093, 0.732], ["O", 0.1704, 0.3733, 0.6529], ["Hf", 0.7379, 0.1648, 0.8352], ["O", 0.5476, 0.2804, 0.9108], ["Hf", 0.4575, 0.5087, 0.8464], ["Hf", 0.3435, 0.5032, 0.6792], ["O", 0.1011, 0.1371, 0.8265], ["Hf", 0.5902, 0.1475, 0.9346], ["Nb", 0.1627, 0.7774, 0.7294], ["O", 0.8653, 0.1894, 0.6519], ["O", 0.1492, 0.316, 0.9604], ["O", 0.7084, 0.5101, 0.6991], ["O", 0.4915, 0.4982, 0.9524], ["O", 0.2352, 0.9916, 0.8619], ["O", 0.3247, 0.8231, 0.697], ["O", 0.2935, 0.0859, 0.7777], ["O", 0.0301, 0.5498, 0.7468], ["O", 0.4725, 0.4704, 0.6507], ["Hf", 0.5438, 0.5728, 0.7389], ["O", 0.2746, 0.1224, 0.9618], ["O", 0.9275, 0.8777, 0.8707], ["Nb", 0.1305, 0.0938, 0.9359], ["O", 0.2734, 0.7373, 0.7526], ["O", 0.6916, 0.3866, 0.6493], ["O", 0.6527, 0.2359, 0.8049], ["O", 0.4753, 0.9892, 0.962], ["O", 0.1697, 0.8743, 0.6504], ["O", 0.8853, 0.9453, 0.7094], ["Nb", 0.451, 0.3807, 0.9132], ["Hf", 0.0033, 0.1242, 0.739], ["O", 0.5417, 0.0305, 0.8575], ["O", 0.4943, 0.6726, 0.7036], ["O", 0.871, 0.1237, 0.809], ["O", 0.6599, 0.0135, 0.6978], ["O", 0.0429, 0.6503, 0.8468], ["O", 0.9918, 0.5036, 0.6501], ["O", 0.1324, 0.5276, 0.7978], ["O", 0.0011, 0.6701, 0.7023], ["O", 0.7319, 0.3369, 0.7534], ["O", 0.4814, 0.5514, 0.8972], ["Hf", 0.799, 0.9863, 0.9326], ["O", 0.1532, 0.7407, 0.9067], ["Hf", 0.9049, 0.4643, 0.8698], ["Hf", 0.3655, 0.1817, 0.7398], ["Hf", 0.0594, 0.8113, 0.8761], ["O", 0.154, 0.7847, 0.9607], ["O", 0.2663, 0.8713, 0.8074], ["O", 0.9659, 0.9935, 0.9613], ["O", 0.8555, 0.6505, 0.959], ["Hf", 0.5142, 0.686, 0.933], ["O", 0.002, 0.4807, 0.9619], ["Hf", 0.2055, 0.0329, 0.8176], ["O", 0.6781, 0.8725, 0.6533], ["O", 0.2651, 0.2629, 0.9137], ["O", 0.427, 0.4087, 0.7057]]}, "structure_after_r2scan": {"lattice_angstrom": [[9.567, 5.524, 0.0], [-9.567, 5.524, 0.0], [0.0, 0.0, 45.895]], "sites_fractional": [["Ga", 0.005, 0.5059, 0.6096], ["Ga", 0.1686, 0.841, 0.6115], ["Ga", 0.0022, 0.0041, 0.6117], ["Ga", 0.1698, 0.3402, 0.6125], ["Ga", 0.3404, 0.6707, 0.6123], ["Ga", 0.3404, 0.1716, 0.6123], ["Ga", 0.5001, 0.5012, 0.6107], ["Ga", 0.671, 0.8404, 0.6124], ["Ga", 0.5001, 0.0017, 0.612], ["Ga", 0.6735, 0.3424, 0.6099], ["Ga", 0.8361, 0.6771, 0.6078], ["Ga", 0.8389, 0.1725, 0.612], ["N", 0.1739, 0.6741, 0.5985], ["N", 0.3374, 0.0056, 0.5971], ["N", 0.1721, 0.173, 0.5993], ["N", 0.3348, 0.5033, 0.5971], ["N", 0.5041, 0.838, 0.5977], ["N", 0.504, 0.337, 0.5968], ["N", 0.664, 0.6713, 0.5974], ["N", 0.8359, 0.005, 0.5972], ["N", 0.6695, 0.1706, 0.5989], ["N", 0.8397, 0.5085, 0.5959], ["N", 0.0053, 0.8425, 0.596], ["N", 0.0039, 0.3383, 0.5971], ["Ga", 0.1685, 0.6683, 0.5553], ["Ga", 0.3341, 0.001, 0.555], ["Ga", 0.1677, 0.1677, 0.5558], ["Ga", 0.3331, 0.5003, 0.5549], ["Ga", 0.5007, 0.8339, 0.5553], ["Ga", 0.5, 0.3334, 0.5547], ["Ga", 0.6653, 0.6674, 0.5547], ["Ga", 0.8334, 0.0004, 0.555], ["Ga", 0.6669, 0.1665, 0.5555], ["Ga", 0.8342, 0.5009, 0.554], ["Ga", 0.0016, 0.8354, 0.5542], ["Ga", 0.0006, 0.3335, 0.5548], ["N", 0.0, 0.5, 0.5408], ["N", 0.1667, 0.8333, 0.5408], ["N", 0.0, 0.0, 0.5408], ["N", 0.1667, 0.3333, 0.5408], ["N", 0.3333, 0.6667, 0.5408], ["N", 0.3333, 0.1667, 0.5408], ["N", 0.5, 0.5, 0.5408], ["N", 0.6667, 0.8333, 0.5408], ["N", 0.5, 0.0, 0.5408], ["N", 0.6667, 0.3333, 0.5408], ["N", 0.8333, 0.6667, 0.5408], ["N", 0.8333, 0.1667, 0.5408], ["Ga", 0.0, 0.5, 0.4982], ["Ga", 0.1667, 0.8333, 0.4982], ["Ga", 0.0, 0.0, 0.4982], ["Ga", 0.1667, 0.3333, 0.4982], ["Ga", 0.3333, 0.6667, 0.4982], ["Ga", 0.3333, 0.1667, 0.4982], ["Ga", 0.5, 0.5, 0.4982], ["Ga", 0.6667, 0.8333, 0.4982], ["Ga", 0.5, 0.0, 0.4982], ["Ga", 0.6667, 0.3333, 0.4982], ["Ga", 0.8333, 0.6667, 0.4982], ["Ga", 0.8333, 0.1667, 0.4982], ["N", 0.1667, 0.6667, 0.4842], ["N", 0.3333, 1.0, 0.4842], ["N", 0.1667, 0.1667, 0.4842], ["N", 0.3333, 0.5, 0.4842], ["N", 0.5, 0.8333, 0.4842], ["N", 0.5, 0.3333, 0.4842], ["N", 0.6667, 0.6667, 0.4842], ["N", 0.8333, 1.0, 0.4842], ["N", 0.6667, 0.1667, 0.4842], ["N", 0.8333, 0.5, 0.4842], ["N", 0.0, 0.8333, 0.4842], ["N", 1.0, 0.3333, 0.4842], ["Ga", 0.1667, 0.6667, 0.4416], ["Ga", 0.3333, 1.0, 0.4416], ["Ga", 0.1667, 0.1667, 0.4416], ["Ga", 0.3333, 0.5, 0.4416], ["Ga", 0.5, 0.8333, 0.4416], ["Ga", 0.5, 0.3333, 0.4416], ["Ga", 0.6667, 0.6667, 0.4416], ["Ga", 0.8333, 1.0, 0.4416], ["Ga", 0.6667, 0.1667, 0.4416], ["Ga", 0.8333, 0.5, 0.4416], ["Ga", 0.0, 0.8333, 0.4416], ["Ga", 1.0, 0.3333, 0.4416], ["N", 0.0, 0.5, 0.4276], ["N", 0.1667, 0.8333, 0.4276], ["N", 0.0, 0.0, 0.4276], ["N", 0.1667, 0.3333, 0.4276], ["N", 0.3333, 0.6667, 0.4276], ["N", 0.3333, 0.1667, 0.4276], ["N", 0.5, 0.5, 0.4276], ["N", 0.6667, 0.8333, 0.4276], ["N", 0.5, 0.0, 0.4276], ["N", 0.6667, 0.3333, 0.4276], ["N", 0.8333, 0.6667, 0.4276], ["N", 0.8333, 0.1667, 0.4276], ["Ga", 0.0, 0.5, 0.385], ["Ga", 0.1667, 0.8333, 0.385], ["Ga", 0.0, 0.0, 0.385], ["Ga", 0.1667, 0.3333, 0.385], ["Ga", 0.3333, 0.6667, 0.385], ["Ga", 0.3333, 0.1667, 0.385], ["Ga", 0.5, 0.5, 0.385], ["Ga", 0.6667, 0.8333, 0.385], ["Ga", 0.5, 0.0, 0.385], ["Ga", 0.6667, 0.3333, 0.385], ["Ga", 0.8333, 0.6667, 0.385], ["Ga", 0.8333, 0.1667, 0.385], ["N", 0.1667, 0.6667, 0.371], ["N", 0.3333, 1.0, 0.371], ["N", 0.1667, 0.1667, 0.371], ["N", 0.3333, 0.5, 0.371], ["N", 0.5, 0.8333, 0.371], ["N", 0.5, 0.3333, 0.371], ["N", 0.6667, 0.6667, 0.371], ["N", 0.8333, 1.0, 0.371], ["N", 0.6667, 0.1667, 0.371], ["N", 0.8333, 0.5, 0.371], ["N", 0.0, 0.8333, 0.371], ["N", 1.0, 0.3333, 0.371], ["H", 0.3333, 1.0, 0.3488], ["H", 0.1667, 0.1667, 0.3488], ["H", 0.3333, 0.5, 0.3488], ["H", 0.5, 0.8333, 0.3488], ["H", 0.6667, 0.6667, 0.3488], ["H", 0.6667, 0.1667, 0.3488], ["H", 0.8333, 0.5, 0.3488], ["H", 0.0, 0.8333, 0.3488], ["H", 1.0, 0.3333, 0.3488], ["Ga", 0.998, 0.495, 0.0021], ["Ga", 0.162, 0.825, 0.9999], ["Ga", 0.9936, 0.9947, 0.0015], ["Ga", 0.1642, 0.3287, 0.0004], ["Ga", 0.3321, 0.6645, 0.9985], ["Ga", 0.3258, 0.1586, 0.0005], ["Ga", 0.4972, 0.4937, 0.9957], ["Ga", 0.6629, 0.8289, 0.0016], ["Ga", 0.4957, 0.9951, 0.0021], ["Ga", 0.6673, 0.329, 0.9999], ["Ga", 0.8336, 0.6614, 0.9978], ["Ga", 0.8289, 0.1619, 0.002], ["N", 0.1667, 0.6612, 0.0145], ["N", 0.3273, 0.9936, 0.0144], ["N", 0.1616, 0.1621, 0.0147], ["N", 0.3343, 0.4974, 0.012], ["N", 0.4966, 0.8285, 0.0146], ["N", 0.496, 0.3291, 0.0119], ["N", 0.6638, 0.659, 0.0119], ["N", 0.8283, 0.995, 0.0151], ["N", 0.6629, 0.161, 0.0151], ["N", 0.8314, 0.4962, 0.0144], ["N", 0.9974, 0.8292, 0.0136], ["N", 0.9975, 0.3279, 0.0149], ["Ga", 0.1675, 0.6663, 0.0566], ["Ga", 0.3321, 0.999, 0.0567], ["Ga", 0.166, 0.1663, 0.0568], ["Ga", 0.3343, 0.5003, 0.0555], ["Ga", 0.4992, 0.8325, 0.0568], ["Ga", 0.4996, 0.3336, 0.0555], ["Ga", 0.6663, 0.6645, 0.0555], ["Ga", 0.8327, 0.9995, 0.0572], ["Ga", 0.6663, 0.1663, 0.0571], ["Ga", 0.833, 0.4999, 0.0565], ["Ga", 0.9996, 0.8323, 0.0562], ["Ga", 0.0, 0.3328, 0.057], ["N", 0.0, 0.5, 0.0705], ["N", 0.1667, 0.8333, 0.0705], ["N", 0.0, 0.0, 0.0705], ["N", 0.1667, 0.3333, 0.0705], ["N", 0.3333, 0.6667, 0.0705], ["N", 0.3333, 0.1667, 0.0705], ["N", 0.5, 0.5, 0.0705], ["N", 0.6667, 0.8333, 0.0705], ["N", 0.5, 0.0, 0.0705], ["N", 0.6667, 0.3333, 0.0705], ["N", 0.8333, 0.6667, 0.0705], ["N", 0.8333, 0.1667, 0.0705], ["Ga", 0.0, 0.5, 0.1132], ["Ga", 0.1667, 0.8333, 0.1132], ["Ga", 0.0, 0.0, 0.1132], ["Ga", 0.1667, 0.3333, 0.1132], ["Ga", 0.3333, 0.6667, 0.1132], ["Ga", 0.3333, 0.1667, 0.1132], ["Ga", 0.5, 0.5, 0.1132], ["Ga", 0.6667, 0.8333, 0.1132], ["Ga", 0.5, 0.0, 0.1132], ["Ga", 0.6667, 0.3333, 0.1132], ["Ga", 0.8333, 0.6667, 0.1132], ["Ga", 0.8333, 0.1667, 0.1132], ["N", 0.1667, 0.6667, 0.1271], ["N", 0.3333, 1.0, 0.1271], ["N", 0.1667, 0.1667, 0.1271], ["N", 0.3333, 0.5, 0.1271], ["N", 0.5, 0.8333, 0.1271], ["N", 0.5, 0.3333, 0.1271], ["N", 0.6667, 0.6667, 0.1271], ["N", 0.8333, 1.0, 0.1271], ["N", 0.6667, 0.1667, 0.1271], ["N", 0.8333, 0.5, 0.1271], ["N", 0.0, 0.8333, 0.1271], ["N", 1.0, 0.3333, 0.1271], ["Ga", 0.1667, 0.6667, 0.1698], ["Ga", 0.3333, 1.0, 0.1698], ["Ga", 0.1667, 0.1667, 0.1698], ["Ga", 0.3333, 0.5, 0.1698], ["Ga", 0.5, 0.8333, 0.1698], ["Ga", 0.5, 0.3333, 0.1698], ["Ga", 0.6667, 0.6667, 0.1698], ["Ga", 0.8333, 1.0, 0.1698], ["Ga", 0.6667, 0.1667, 0.1698], ["Ga", 0.8333, 0.5, 0.1698], ["Ga", 0.0, 0.8333, 0.1698], ["Ga", 1.0, 0.3333, 0.1698], ["N", 0.0, 0.5, 0.1837], ["N", 0.1667, 0.8333, 0.1837], ["N", 0.0, 0.0, 0.1837], ["N", 0.1667, 0.3333, 0.1837], ["N", 0.3333, 0.6667, 0.1837], ["N", 0.3333, 0.1667, 0.1837], ["N", 0.5, 0.5, 0.1837], ["N", 0.6667, 0.8333, 0.1837], ["N", 0.5, 0.0, 0.1837], ["N", 0.6667, 0.3333, 0.1837], ["N", 0.8333, 0.6667, 0.1837], ["N", 0.8333, 0.1667, 0.1837], ["Ga", 0.0, 0.5, 0.2264], ["Ga", 0.1667, 0.8333, 0.2264], ["Ga", 0.0, 0.0, 0.2264], ["Ga", 0.1667, 0.3333, 0.2264], ["Ga", 0.3333, 0.6667, 0.2264], ["Ga", 0.3333, 0.1667, 0.2264], ["Ga", 0.5, 0.5, 0.2264], ["Ga", 0.6667, 0.8333, 0.2264], ["Ga", 0.5, 0.0, 0.2264], ["Ga", 0.6667, 0.3333, 0.2264], ["Ga", 0.8333, 0.6667, 0.2264], ["Ga", 0.8333, 0.1667, 0.2264], ["N", 0.1667, 0.6667, 0.2403], ["N", 0.3333, 1.0, 0.2403], ["N", 0.1667, 0.1667, 0.2403], ["N", 0.3333, 0.5, 0.2403], ["N", 0.5, 0.8333, 0.2403], ["N", 0.5, 0.3333, 0.2403], ["N", 0.6667, 0.6667, 0.2403], ["N", 0.8333, 1.0, 0.2403], ["N", 0.6667, 0.1667, 0.2403], ["N", 0.8333, 0.5, 0.2403], ["N", 0.0, 0.8333, 0.2403], ["N", 1.0, 0.3333, 0.2403], ["H", 0.3333, 1.0, 0.2625], ["H", 0.1667, 0.1667, 0.2625], ["H", 0.3333, 0.5, 0.2625], ["H", 0.5, 0.8333, 0.2625], ["H", 0.6667, 0.6667, 0.2625], ["H", 0.6667, 0.1667, 0.2625], ["H", 0.8333, 0.5, 0.2625], ["H", 0.0, 0.8333, 0.2625], ["H", 1.0, 0.3333, 0.2625], ["O", 0.105, 0.9515, 0.9143], ["Hf", 0.9941, 0.312, 0.9388], ["O", 0.6728, 0.7678, 0.7583], ["O", 0.939, 0.971, 0.7687], ["O", 0.3792, 0.6676, 0.6519], ["O", 0.5839, 0.4955, 0.8173], ["O", 0.0493, 0.7779, 0.7619], ["O", 0.6924, 0.0658, 0.9135], ["O", 0.9521, 0.3411, 0.8417], ["O", 0.4471, 0.3398, 0.8702], ["O", 0.9631, 0.1917, 0.7011], ["O", 0.411, 0.0209, 0.9092], ["Hf", 0.4642, 0.04, 0.7947], ["Hf", 0.985, 0.6209, 0.935], ["O", 0.9755, 0.4283, 0.9069], ["O", 0.4319, 0.7778, 0.9067], ["O", 0.3585, 0.6883, 0.9581], ["O", 0.6732, 0.3044, 0.9614], ["Hf", 0.5047, 0.8357, 0.6802], ["Hf", 0.0911, 0.6836, 0.8026], ["O", 0.4197, 0.1519, 0.8264], ["Hf", 0.3227, 0.989, 0.6758], ["O", 0.2735, 0.4204, 0.8307], ["Hf", 0.6821, 0.1681, 0.7262], ["O", 0.6602, 0.8329, 0.9612], ["O", 0.7932, 0.1024, 0.7495], ["Hf", 0.8658, 0.7668, 0.7806], ["Hf", 0.7324, 0.9492, 0.7793], ["Hf", 0.8648, 0.5689, 0.6687], ["O", 0.3767, 0.1754, 0.6525], ["O", 0.8405, 0.3584, 0.7015], ["O", 0.5068, 0.3673, 0.7592], ["Hf", 0.5799, 0.877, 0.874], ["O", 0.5087, 0.0783, 0.7522], ["O", 0.3859, 0.5433, 0.7585], ["O", 0.1812, 0.4683, 0.7066], ["O", 0.5951, 0.9705, 0.8036], ["O", 0.8957, 0.6148, 0.895], ["O", 0.7183, 0.3067, 0.8634], ["Hf", 0.5328, 0.3497, 0.6762], ["O", 0.6828, 0.8215, 0.9064], ["O", 0.7706, 0.8313, 0.8109], ["O", 0.9862, 0.1431, 0.9167], ["O", 0.2357, 0.9676, 0.718], ["Hf", 0.0061, 0.3605, 0.678], ["O", 0.0184, 0.8551, 0.8161], ["O", 0.4721, 0.9714, 0.6521], ["O", 0.5002, 0.186, 0.703], ["O", 0.774, 0.0175, 0.859], ["O", 0.5185, 0.7145, 0.8499], ["Hf", 0.6655, 0.4158, 0.7899], ["Hf", 0.0835, 0.319, 0.8129], ["O", 0.8301, 0.1595, 0.961], ["Hf", 0.1947, 0.5094, 0.7538], ["O", 0.0875, 0.3021, 0.7678], ["O", 0.8428, 0.6997, 0.6469], ["Hf", 0.4478, 0.1415, 0.8697], ["Hf", 0.9083, 0.9737, 0.8376], ["O", 0.9781, 0.0124, 0.6512], ["O", 0.1988, 0.1825, 0.7302], ["O", 0.8704, 0.5769, 0.7987], ["Nb", 0.85, 0.0149, 0.6765], ["Hf", 0.3225, 0.8398, 0.9324], ["O", 0.7431, 0.5871, 0.7556], ["Hf", 0.851, 0.5089, 0.7321], ["O", 0.1724, 0.3747, 0.6526], ["Hf", 0.7427, 0.1668, 0.8354], ["O", 0.5465, 0.2795, 0.9111], ["Hf", 0.4611, 0.5108, 0.8461], ["Hf", 0.3468, 0.5019, 0.6793], ["O", 0.1044, 0.1376, 0.8266], ["Hf", 0.5922, 0.1478, 0.9343], ["Nb", 0.1668, 0.7747, 0.7292], ["O", 0.8682, 0.1904, 0.6519], ["O", 0.1477, 0.3133, 0.9604], ["O", 0.7101, 0.5089, 0.6994], ["O", 0.4921, 0.4987, 0.9525], ["O", 0.2372, 0.992, 0.8617], ["O", 0.3266, 0.8201, 0.6975], ["O", 0.2987, 0.0871, 0.7778], ["O", 0.0379, 0.548, 0.7435], ["O", 0.4727, 0.4662, 0.6504], ["Hf", 0.5496, 0.5724, 0.7385], ["O", 0.2783, 0.1269, 0.9615], ["O", 0.9276, 0.8753, 0.8706], ["Nb", 0.1327, 0.0968, 0.9358], ["O", 0.2749, 0.7361, 0.754], ["O", 0.6933, 0.3873, 0.6492], ["O", 0.6557, 0.2356, 0.8051], ["O", 0.4773, 0.9903, 0.9619], ["O", 0.1719, 0.8723, 0.6505], ["O", 0.8883, 0.9467, 0.7091], ["Nb", 0.4507, 0.3806, 0.9128], ["Hf", 0.0063, 0.1237, 0.7389], ["O", 0.5441, 0.0328, 0.857], ["O", 0.4996, 0.6718, 0.7031], ["O", 0.8749, 0.1243, 0.8089], ["O", 0.6628, 0.013, 0.6978], ["O", 0.0476, 0.6521, 0.8468], ["O", 0.9925, 0.504, 0.6503], ["O", 0.1314, 0.5248, 0.7972], ["O", 0.0022, 0.6731, 0.7022], ["O", 0.7383, 0.3371, 0.7537], ["O", 0.4807, 0.5516, 0.897], ["Hf", 0.8, 0.9841, 0.9322], ["O", 0.1549, 0.7416, 0.9067], ["Hf", 0.9089, 0.4655, 0.8695], ["Hf", 0.3694, 0.1811, 0.7398], ["Hf", 0.0612, 0.8109, 0.8756], ["O", 0.1548, 0.7843, 0.9606], ["O", 0.271, 0.8727, 0.8081], ["O", 0.9675, 0.9941, 0.9613], ["O", 0.8573, 0.6504, 0.9589], ["Hf", 0.5144, 0.686, 0.9327], ["O", 0.0018, 0.4788, 0.9618], ["Hf", 0.2089, 0.0339, 0.8173], ["O", 0.6797, 0.8736, 0.6529], ["O", 0.2633, 0.2639, 0.9129], ["O", 0.4291, 0.4062, 0.7055]]}, "definitions": "The barrier for holes is the channel's valence edge less the insulator's, and that for electrons is the insulator's conduction edge less the channel's. By our own rule, the glass's valence edge passes over one filled level for every 20 anions, which in oxides usually puts it 0.2 to 0.7 eV under the highest, and with nitrogen can put it further. Its conduction edge passes over up to as many empty levels that are spread over fewer than ten atoms.", "run_times": ["r²SCAN and HSE06 on the channel's crystal (4 atoms): 11 s on 16 vCPUs (Intel Xeon).", "melt, quench and vibrations of the glass with PET-MAD, 6 runs (110 atoms): 1,547 to 1,748 s each on 4 vCPUs (AMD EPYC).", "r²SCAN relaxation of the glass in the DFT code, 6 runs (110 atoms): 543 to 1,457 s each on 16 vCPUs (Intel Xeon).", "levels of the glass in the DFT code, once with HSE06 and twice with dielectric-dependent PBE0, 6 runs (110 atoms): 823 to 1,585 s each on 16 vCPUs (Intel Xeon).", "melt and quench of the insulator on the channel with PET-MAD, 10 runs (287 atoms): 1,143 to 1,571 s each on 16 vCPUs (AMD EPYC).", "r²SCAN relaxation of the stack in the DFT code, 10 runs (377 atoms): 505 to 2,061 s each on 16 vCPUs (Intel Xeon)."]}